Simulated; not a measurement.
{"formula": "Sr2Mg6Zn3", "space_group": "P-62m", "property": "electric field gradients and quadrupole couplings", "method": {"name": "r²SCAN", "program": "dft", "known_error": "In our tests on 74 crystals, 83 quadrupole couplings of various elements lay typically 10% from the measured ones, and within 25% four times in five, though small ones can be far off."}, "caution": "Some of these results are doubtful; see the notes after them.", "structure": {"cell": {"a": 8.5, "c": 4.522}, "sites": [["Sr", "2c", "1/3", "2/3", 0], ["Mg", "3f", 0.2052, 0, 0], ["Mg", "3g", 0.7139, 0, 0.5], ["Zn", "3g", 0.3852, 0, 0.5]], "relaxed_in": "r²SCAN", "starting_structure": "a calculated one from the Alexandria database"}, "values": {"sites": null}, "ground_state": {"method": "r²SCAN", "program": "dft", "energy_above_hull_meV_per_atom": 77, "magnetic_order": "none"}, "notes_on_the_results": {"notes": ["The gradients are for atoms at rest. Vzz is the tensor's principal value of largest size, in 10²¹ V/m², and η its asymmetry. C_Q is the size of eQVzz/h, for ⁶⁷Zn, which has spin 5/2 and Q = +122 mb (Stone, IAEA, INDC(NDS)-0833, 2021). A site's number counts its element's sites in the structure's order. None is given as a value, since a gradient at Zn didn't settle.", "The gradient at Zn didn't settle, since its Vzz of about +1.14 changes by 0.41 on a coarser mesh of k-points.", "Vzz at other sites: Sr −0.67, Mg1 +0.40, Mg2 −0.76. Vzz at Mg1 is unsure, since it changes much with the k-points.", "At another element's site that isn't called unsure, a coarser mesh of k-points may change the gradient by up to a quarter, or by 0.04 × 10²¹ V/m² where it is small."]}, "run_times": {"this_property": ["r²SCAN single point with electric field gradients (11 atoms, 896 k-points): 10 s on 16 vCPUs (AMD EPYC).", "r²SCAN single point with electric field gradients (11 atoms, 396 k-points): 28 s on 4 vCPUs (AMD EPYC).", "Together these used 4.5 vCPU-minutes."]}}